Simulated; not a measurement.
{"formula": "Sc4Ga3Sn", "space_group": "Imm2", "property": "relaxed structure and formation energy", "method": {"name": "r²SCAN", "program": "dft", "known_error": "On alloys and other crystals with few anions or none in our tests, it missed measured formation enthalpies by 0.05 eV per atom and volumes by 1.5% on average. Its competing phases and elements may have used any of our builds. Put on one zero, their energies agreed within 0.13 meV per atom in nine of ten, but about one magnetic run in fifty ended in another state."}, "notes": ["A learned potential took the relaxation's first steps, and DFT finished it. No distortion of lower symmetry was looked for, except any that an order of spins or orbitals brings, so the crystal may be unstable against one.", "The values with spin–orbit coupling rest on a further run, with no atom moved. All the others leave it out.", "The hull is built from a list of measured and predicted phases of these elements, in the same method. Most of those were relaxed by a learned potential and then loosely by DFT, which in a few left the potential's cell as it was.", "In our tests the cohesive energies of 22 transition metals missed by 0.4 eV per atom on average, and a compound carries its elements' errors in proportion.", "The states at the Fermi level are averaged over about 0.1 eV.", "A label such as Sc1 counts that element's sites, in the structure's order.", "The formation energy is relative to hcp Sc (ferromagnetic in r²SCAN, unlike the real metal; the moments lower that metal by about 40 meV per Sc atom), α-Ga and grey Sn.", "Our list of phases has no other structure of this formula, so none was compared.", "r²SCAN puts grey tin, the reference for Sn, about 0.1 eV per atom too far below white tin, the metal (against the real difference in Mehl et al., arXiv:2010.07168). So a metal's formation energy can be about 0.1 eV too high for each Sn atom, as our fit to measured intermetallics also finds, with a wide scatter. That changes its energy above the hull only where elemental Sn is a competing phase."], "structure": {"cell": {"a": 4.021, "b": 4.037, "c": 20.592}, "sites": [["Sc", "2a", 0, 0, 0], ["Sc", "2a", 0, 0, 0.3907], ["Sc", "2b", 0, 0.5, 0.1451], ["Sc", "2b", 0, 0.5, 0.759], ["Ga", "2a", 0, 0, 0.5262], ["Ga", "2a", 0, 0, 0.8627], ["Ga", "2b", 0, 0.5, 0.2836], ["Sn", "2b", 0, 0.5, 0.6149]], "relaxed_in": "r²SCAN", "before_relaxation": {"source": "a calculated one, made by putting other elements into a structure from the Materials Project or the Crystallography Open Database and relaxing it with the learned potential PET-OMat", "space_group": "Imm2", "cell": {"a": 4.032, "b": 4.052, "c": 20.757}, "sites": [["Sc", "2a", 0, 0, 0], ["Sc", "2a", 0, 0, 0.3894], ["Sc", "2b", 0, 0.5, 0.1444], ["Sc", "2b", 0, 0.5, 0.7584], ["Ga", "2a", 0, 0, 0.5251], ["Ga", "2a", 0, 0, 0.8626], ["Ga", "2b", 0, 0.5, 0.2827], ["Sn", "2b", 0, 0.5, 0.6149]]}}, "values": {"formation_energy_eV_per_atom": -0.669, "energy_above_hull_meV_per_atom": 28, "cohesive_energy_eV_per_atom": 4.15, "band_gap_eV": 0.0, "states_at_fermi_level_per_eV_per_atom": 0.76, "unenhanced_sommerfeld_coefficient_mJ_per_K2_per_mol_of_atoms": 1.79, "density_g_per_cm3": 5.04, "volume_Å3_per_atom": 20.89, "magnetic_order": "none", "formation_energy_with_spin_orbit_eV_per_atom": -0.669, "band_gap_with_spin_orbit_eV": 0.0, "states_at_fermi_level_with_spin_orbit_per_eV_per_atom": 0.76, "dimensions_of_bonding": 3, "is_polar": true, "nearest_neighbours_Å": {"Ga–Ga": 2.59, "Ga–Sn": 2.72, "Sc–Ga": 2.79}, "neighbours": {"Sc1": "5 Ga (1 at 2.83 and 4 at 2.90 Å), 2 Sn at 3.11 Å and 6 Sc (2 at 3.61 and 4 at 3.63 Å)", "Sc2": "7 Ga (1 at 2.79, 4 at 2.91 and 2 at 2.99 Å) and 6 Sc (2 at 3.38 and 4 at 3.63 Å)", "Sc3": "3 Ga (1 at 2.85 and 2 at 3.17 Å), 4 Sn at 2.92 Å and 6 Sc (2 at 3.61 and 4 at 3.69 Å)", "Sc4": "6 Ga (4 at 2.89 and 2 at 2.94 Å), 1 Sn at 2.97 Å and 6 Sc (2 at 3.38 and 4 at 3.69 Å)", "Ga1": "2 Sn at 2.72 Å and 7 Sc (1 at 2.79, 4 at 2.90 and 2 at 3.17 Å)", "Ga2 and Ga3": "2 Ga at 2.59 Å and 7 Sc at 2.83 to 2.99 Å", "Sn": "2 Ga at 2.72 Å and 7 Sc (4 at 2.92, 1 at 2.97 and 2 at 3.11 Å)"}, "lowest_mixture_of_other_formulas": [{"formula": "ScGa", "space_group": "Cmcm", "share_of_atoms": 0.333, "formation_energy_eV_per_atom": -0.683, "structure_is_from": "the Materials Project"}, {"formula": "Sc3Ga5", "space_group": "Pnma", "share_of_atoms": 0.333, "formation_energy_eV_per_atom": -0.655, "structure_is_from": "the Materials Project"}, {"formula": "Sc5Sn3", "space_group": "P6_3/mcm", "share_of_atoms": 0.333, "formation_energy_eV_per_atom": -0.753, "structure_is_from": "the Materials Project"}], "energy_above_that_mixture_meV_per_atom": 28}, "notes_on_the_results": {"notes": ["No lower state came from starting with parallel or opposed spins."]}, "run_times": {"relaxation_and_ground_state": ["The learned potential PET-MAD, first guess at the structure, which DFT may not use (8 atoms): 13 s on 4 vCPUs (AMD EPYC).", "r²SCAN single point, 20 runs (8 atoms): from 11 s (200 k-points, light settings) to 53 s (200 k-points, spin-polarised, light settings) on 4 vCPUs (AMD EPYC), summing to 12 min.", "r²SCAN relaxation (8 atoms, 243 k-points, 5 steps): 12 s on 16 vCPUs (AMD EPYC).", "r²SCAN single point with band energies (8 atoms, 256 k-points, bands at 229 k-points): 14 s on 16 vCPUs (AMD EPYC).", "r²SCAN single point with density of states (8 atoms, 147 k-points, 1,176-point k-mesh for the density of states): 12 s on 16 vCPUs (AMD EPYC).", "r²SCAN+SOC single point with density of states (8 atoms, 147 k-points, 1,176-point k-mesh for the density of states): 35 s on 16 vCPUs (AMD EPYC).", "Together these used 69 vCPU-minutes."]}}